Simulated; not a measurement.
{"formula": "CaMg2Pd2Ge2", "space_group": "R-3m", "property": "optical response and colour of a metal", "method": {"name": "r²SCAN", "program": "dft", "known_error": "In our tests on 21 metals, its reflectance near 633 nm missed the measured one by 4 percentage points in the median, but by 19 to 28 in copper, TiN and AuAl₂, and in an earlier test by 38 in VN."}, "notes": ["The spectrum is that of independent particles, without local fields or spin–orbit coupling. The free electrons' damping isn't calculated, but taken as 0.1 eV. The transitions between bands are smeared by 0.1 eV, and their lifetimes, which would smooth peaks and dips, are left out.", "The lowest plasmon is taken as the first energy at which ε₁ rises through zero with an ε₂ under 2, or under 5 if that zero is sharp. The strongest peak of energy loss can lie far higher. Over 8 eV ε₁ often grazes zero, so the plasmon can be many eV wide, and another zero could have counted. Its energy hasn't been tested against measurement."], "values": {"unscreened_plasma_energy_of_free_electrons_eV": 4.69, "least_unscreened_plasma_energy_over_polarisations_eV": 1.34, "polarisation_of_plasmon_and_onset": "across c", "lowest_plasmon_eV": 13.98, "interband_onset_eV": null, "reflectance_percent": {"450 nm": 36, "550 nm": 44, "633 nm": 59, "650 nm": 61}, "permittivity_at_633_nm": {"ε1": -3.8, "ε2": 6.9}, "dip_in_reflectance": {"wavelength_nm": 480, "reflectance_percent": 29}, "interband_ε2": {"0.5 eV": 40, "0.75 eV": 35, "1 eV": 27, "1.25 eV": 17, "1.5 eV": 10, "2 eV": 6.3, "3 eV": 13, "5 eV": 6.5}, "plasmonic_quality_−ε1/ε2_at_633_nm": 0.55, "colour_CIELAB": {"L*": 73, "a*": 13, "b*": 13, "C*": 18}, "sunlight_absorbed_by_an_opaque_piece_percent": 41, "daylight_through_a_10_nm_film_percent": 53, "width_of_hyperbolic_range_eV": 0.0, "absorption_of_a_small_sphere_in_water_um2_per_um3": {"400 to 700 nm": 24, "700 to 1350 nm": 5.4}, "mean_interband_ε2_from_800_to_2500_nm": 26}, "structure": {"cell": {"a": 4.326, "c": 25.115}, "sites": [["Ca", "3a", 0, 0, 0], ["Mg", "6c", 0, 0, 0.1359], ["Pd", "6c", 0, 0, 0.426], ["Ge", "6c", 0, 0, 0.2531]], "relaxed_in": "r²SCAN", "starting_structure": "a calculated one from the Alexandria database"}, "ground_state": {"method": "r²SCAN", "program": "dft", "energy_above_hull_meV_per_atom": 75, "magnetic_order": "none"}, "notes_on_the_results": {"notes": ["A reflectance is a flat surface's at normal incidence, and the colour is that of its mirror reflection in daylight. They and ε are means over polarisations. The film is free-standing, and the sunlight is AM1.5G. The sphere is far smaller than the wavelength, and a value for a range is a mean over photon energy. The dip is the lowest clear local minimum from 390 to 750 nm, and its place is only rough.", "The crystal is so anisotropic that the film is calculated from the whole tensor of ε, and not from its mean. The film's value is the daylight that passes through flat grains which are much wider than the wavelength, averaged over all their orientations, for unpolarised light that falls face on. A single crystal 10 nm thick would pass 50 to 60%, depending on its orientation. A film whose grains are far smaller than its thickness would pass 53%, by Bruggeman's effective medium. We haven't tested either model of the grains against a measured film, and grains of a size between them can give a value outside both.", "The free electrons' plasma energy is 4.69 eV (5.7 across c and 1.3 along c). The plasmon is given for light polarised across c, where the crystal conducts best. That polarisation's ε₁ first rises through zero at 2.50 eV, but with an ε₂ of 4.2 that is too damped to count as a plasmon. With such a loss a zero counts only if its width is under a fifth of its energy, and this one's width is 0.61 eV. The lowest zero that is sharp, or has little loss, is the plasmon at 13.98 eV.", "Up to 8 eV, the mean ε₂ of the transitions between bands has a local peak of 14 at 2.9 eV. For light polarised across c, the ε₂ of the transitions between bands is already over 1 at 0.3 eV, the lowest energy that is looked at, so no onset is given. A clear window, in which it stays under 1 just above the plasmon, is looked for only where the plasmon lies under 5 eV.", "At 633 nm, by axis, ε is −8.3 + 5.5i across c and 5.2 + 9.6i along c. Depending on the polarisation, it reflects 72% across c and 35% along c, a contrast of 36 points by the unrounded values.", "Between 0.5 and 5 eV, a small sphere of it in water absorbs with its most prominent peak at 2.26 eV, where its cross-section for each volume is 43 μm² per μm³ and ε is −3.3 + 4.1i for the polarisation that absorbs most. By 5 eV that cross-section has risen further, to 78. The sphere's plasmon needs ε₁ near −3.5 and a small ε₂.", "From 0.3 eV, the lowest energy that is looked at, to 2.49 eV, ε₁ is negative for one polarisation and positive for another, and that is the widest of several such stretches. But to count as hyperbolic it has to be larger in size than ε₂ in both, and no such range is 0.05 eV wide. Within that stretch it comes nearest at 2.22 eV, where ε is −3.9 + 4.2i across c and 6.2 + 6.6i along c."]}, "run_times": {"this_property": ["r²SCAN single point with independent-particle optics (7 atoms, 500 k-points, 103 bands, k·p interpolation between the k-points): 61 s on 4 vCPUs (AMD EPYC)."]}}